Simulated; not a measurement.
{"formula": "Ni1.5Mg0.5V2O7", "space_group": "P2_1/c", "property": "random alloy", "of": {"alloy": "(Ni1-xMgx)2V2O7", "x": 0.25}, "method": {"name": "r²SCAN+U (U = 2.4 eV on Ni and 1 eV on V) on a special quasirandom cell of 88 atoms, at 0 K and without the entropy of mixing; the gap is HSE06's without spin–orbit coupling, from that cell's highest filled level to its lowest empty one", "program": "The DFT code, and icet 4.0 for the arrangement", "known_error": "In our tests on 44 magnetic insulators of 3d metals, HSE06 missed the measured gap, mostly an edge of absorption, by 0.7 eV on average, and was usually too wide."}, "notes": ["The gap is that of one small arrangement, whose outermost levels may lie on a few atoms, so it can differ in a larger cell.", "In our tests two codes' mixing energies differed by up to 1.3 meV per atom, which here would be 0.04 eV in the interaction parameter.", "r²SCAN+U can choose the wrong magnetic order for an end member, or give one to a crystal that really has none.", "The cell holds only 4 Mg atoms, so it is a rough stand-in for a random alloy.", "The distances are means over each shared site's 6 nearest atoms.", "Mg is spread evenly over 2 kinds of site, though real atoms may prefer one.", "The formation energy is relative to Ni's fitted energy, hcp Mg, V's fitted energy and O₂'s fitted energy."], "structure": {"cell": {"a": 6.55, "b": 8.316, "c": 9.381, "beta": 100.11}, "sites": [[{"Ni": 0.75, "Mg": 0.25}, "4e", 0.1462, 0.1215, 0.4635], [{"Ni": 0.75, "Mg": 0.25}, "4e", 0.304, 0.1126, 0.1796], ["V", "4e", 0.1941, 0.0191, 0.8131], ["V", "4e", 0.3615, 0.7409, 0.0314], ["O", "4e", 0.0278, 0.083, 0.2477], ["O", "4e", 0.1474, 0.6209, 0.9936], ["O", "4e", 0.1694, 0.131, 0.9596], ["O", "4e", 0.2552, 0.141, 0.6819], ["O", "4e", 0.3207, 0.6259, 0.652], ["O", "4e", 0.3955, 0.6302, 0.3765], ["O", "4e", 0.4278, 0.1274, 0.3957]], "relaxed_in": "r²SCAN+U", "starting_structure": "one between the relaxed Ni2V2O7 and Mg2V2O7, both begun in the structure of Ni2V2O7, which is a measured one from the Crystallography Open Database"}, "values": {"band_gap_eV": 3.96, "mixing_energy_meV_per_atom": 0.1, "interaction_parameter_eV_per_shared_site": 0.003, "formation_energy_eV_per_atom": -2.163, "net_spin_moment_μB_per_atom": 0.0, "mean_sizes_of_spin_moments_in_atomic_spheres_μB": {"Ni": 1.68}, "density_g_per_cm3": 4.15, "volume_Å3_per_atom": 11.43, "volume_above_vegards_law_percent": -0.1, "mean_nearest_neighbour_distances_Å": {"Ni–O": 2.05, "Mg–O": 2.07}}, "ground_state": {"method": "r²SCAN+U", "program": "dft", "energy_above_hull_meV_per_atom": 0}, "notes_on_the_results": {"notes": ["The cell's spins were started in the antiferromagnetic order that was found for Ni2V2O7. No other start was tried, so a lower state may exist, and a real alloy's spins may be disordered. The mixing energy is taken from each end member's own lowest state, which for Mg2V2O7 has no moments.", "The search for the arrangement kept half of the Mg atoms on the sites of each direction of spin, as a random alloy has them on average. The cell is partly ordered, since its pairs' correlations miss a random alloy's by up to 0.75, so its mixing energy may differ from a random alloy's.", "The structure is the supercell's average, in Ni2V2O7's symmetry, and the atoms lie up to 0.03 Å from its sites. A learned potential took the relaxation's first steps, and DFT finished it."]}, "run_times": {"this_property": ["The learned potential PET-OMat, first guess at the structure, which DFT may not use, 2 runs (44 atoms): 14 to 20 s each on 4 vCPUs (AMD EPYC).", "r²SCAN+U single point, 3 runs (44 atoms, spin-polarised): from 74 s (24 k-points) to 4.3 min (72 k-points) on 4 vCPUs, summing to 8.6 min.", "r²SCAN+U single point, 57 runs: from 7 s (44 atoms, 24 k-points, light settings) to 15 min (88 atoms, 48 k-points, spin-polarised) on 16 vCPUs, summing to 41 min.", "r²SCAN+U relaxation, 2 runs (spin-polarised, 6 steps): 58 s (44 atoms, 24 k-points) and 4.7 min (88 atoms, 18 k-points) on 16 vCPUs (Intel Xeon).", "r²SCAN+U single point with band energies (44 atoms, 72 k-points, bands at 72 k-points, spin-polarised): 7 s on one H100 GPU.", "r²SCAN+U single point with band energies (44 atoms, 72 k-points, bands at 17 k-points, spin-polarised): 3.8 min on 4 vCPUs (AMD EPYC 9R45).", "r²SCAN+U single point with band energies, 3 runs (spin-polarised): from 63 s (44 atoms, 72 k-points, bands at 20 k-points) to 21 min (88 atoms, 48 k-points, bands at 37 k-points) on 16 vCPUs, summing to 35 min.", "r²SCAN+U single point, 2 runs (44 atoms): 18 s (72 k-points) and 19 s (24 k-points, spin-polarised) on 16 vCPUs (AMD EPYC).", "r²SCAN+U relaxation (44 atoms, 24 k-points, 6 steps): 25 s on 16 vCPUs (AMD EPYC).", "r²SCAN+U single point with band energies, 3 runs (44 atoms, 72 k-points): from 21 s (bands at 34 k-points) to 36 s (bands at 71 k-points) on 16 vCPUs (AMD EPYC), summing to 87 s.", "The learned potential PET-OMat, relaxations of the shaken end members, with the choice of their supercell (88 atoms): 72 s on 4 vCPUs (AMD EPYC).", "icet and the learned potential PET-OMat, search for a special quasirandom structure, and its relaxation to start DFT from, 2 runs (88 atoms): 39 to 61 s each on 4 vCPUs (Intel Xeon).", "HSE06 single point (88 atoms, 8 k-points, spin-polarised): 7.2 min on 32 vCPUs (Intel Xeon).", "Together these used 27 vCPU-hours and 7 s of an H100.", "Its runs, timed or not, include those on its pure end members."]}}